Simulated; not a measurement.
{"formula": "Ti3Rh2Pd3", "space_group": "P-62m", "property": "optical response and colour of a metal", "method": {"name": "r²SCAN", "program": "dft", "known_error": "In our tests on 21 metals, its reflectance near 633 nm missed the measured one by 4 percentage points in the median, but by 19 to 28 in copper, TiN and AuAl₂, and in an earlier test by 38 in VN."}, "notes": ["The spectrum is that of independent particles, without local fields or spin–orbit coupling. The free electrons' damping isn't calculated, but taken as 0.1 eV. The transitions between bands are smeared by 0.1 eV, and their lifetimes, which would smooth peaks and dips, are left out.", "A reflectance is a flat surface's at normal incidence, and the colour is that of its mirror reflection in daylight. They and ε are means over polarisations. The film is free-standing and has that mean ε, and the sunlight is AM1.5G. The sphere is far smaller than the wavelength, and a value for a range is a mean over photon energy. The dip is the lowest clear local minimum from 390 to 750 nm, and its place is only rough.", "The lowest plasmon is taken as the first energy at which ε₁ rises through zero with an ε₂ under 2, or under 5 if that zero is sharp. The strongest peak of energy loss can lie far higher. Over 8 eV ε₁ often grazes zero, so the plasmon can be many eV wide, and another zero could have counted. Its energy hasn't been tested against measurement."], "values": {"unscreened_plasma_energy_of_free_electrons_eV": 3.19, "least_unscreened_plasma_energy_over_polarisations_eV": 2.33, "polarisation_of_plasmon_and_onset": "along c", "lowest_plasmon_eV": 10.77, "interband_onset_eV": null, "reflectance_percent": {"450 nm": 52, "550 nm": 50, "633 nm": 52, "650 nm": 53}, "permittivity_at_633_nm": {"ε1": 3.7, "ε2": 21}, "dip_in_reflectance": {"wavelength_nm": 540, "reflectance_percent": 50}, "interband_ε2": {"0.5 eV": 68, "0.75 eV": 75, "1 eV": 48, "1.25 eV": 30, "1.5 eV": 26, "2 eV": 21, "3 eV": 24, "5 eV": 10}, "colour_CIELAB": {"L*": 76, "a*": 2, "b*": -2, "C*": 3}, "sunlight_absorbed_by_an_opaque_piece_percent": 41, "daylight_through_a_10_nm_film_percent": 21, "width_of_hyperbolic_range_eV": 0.0, "absorption_of_a_small_sphere_in_water_um2_per_um3": {"400 to 700 nm": 10, "700 to 1350 nm": 4.8}, "mean_interband_ε2_from_800_to_2500_nm": 48}, "structure": {"cell": {"a": 6.935, "c": 2.921}, "sites": [["Ti", "3f", 0.3992, 0, 0], ["Rh", "2d", "1/3", "2/3", 0.5], ["Pd", "3g", 0.7712, 0, 0.5]], "relaxed_in": "r²SCAN", "starting_structure": "a calculated one from the Alexandria database"}, "ground_state": {"method": "r²SCAN", "program": "dft", "energy_above_hull_meV_per_atom": 73, "magnetic_order": "none"}, "notes_on_the_results": {"notes": ["The free electrons' plasma energy is 3.19 eV (2.3 across c and 4.4 along c). The plasmon is given for light polarised along c, where the crystal conducts best. That polarisation's ε₁ first rises through zero at 0.67 eV, but with an ε₂ of 72 that is too damped to count as a plasmon. The lowest zero that is sharp, or has little loss, is the plasmon at 10.77 eV.", "Up to 8 eV, the mean ε₂ of the transitions between bands has a local peak of 25 at 2.9 eV. For light polarised along c, the ε₂ of the transitions between bands is already over 1 at 0.3 eV, the lowest energy that is looked at, so no onset is given. A clear window, in which it stays under 1 just above the plasmon, is looked for only where the plasmon lies under 5 eV.", "At 633 nm, by axis, ε is 5.7 + 22i across c and −0.19 + 19i along c.", "The absorption of a small sphere of it in water has no strong, clear peak between 0.5 and 5 eV, but rises to 44 μm² per μm³ by 5 eV. The sphere's plasmon needs ε₁ near −3.5 and a small ε₂.", "From 1.27 eV to 1.96 eV, ε₁ is negative for one polarisation and positive for another, and that is the widest of several such stretches. But to count as hyperbolic it has to be larger in size than ε₂ in both, and no such range is 0.05 eV wide. Within that stretch it comes nearest at 1.67 eV, where ε is 3.7 + 25i across c and −3.1 + 21i along c."]}, "run_times": {"this_property": ["r²SCAN single point with independent-particle optics (8 atoms, 735 k-points, 142 bands, k·p interpolation between the k-points): 2.0 min on 4 vCPUs (AMD EPYC)."]}}